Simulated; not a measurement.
{"formula": "BaZnOS", "space_group": "P3m1", "property": "band gap", "method": {"name": "HSE06, without phonons or spin–orbit coupling, but for the values that name the coupling", "program": "dft", "known_error": "In our tests on 150 semiconductors to which it gave 1 to 4 eV, HSE06 missed the measured gap by 0.3 eV on average, and was up to about 1 eV too narrow in ionic ones."}, "notes": ["In our tests on 16 gaps under 4 eV, HSE06 with the coupling was 0.2 eV narrower than measured on average, and it can be 1 eV narrower in an ionic crystal."], "values": {"band_gap_eV": 3.53, "gap_type": "indirect", "valence_top_at": "K", "conduction_bottom_at": "Γ", "least_direct_gap_eV": 3.56, "least_direct_gap_at": "Γ", "band_gap_with_spin_orbit_eV": 3.46}, "measured": ["Measured on BaZnSO (Cmcm): band gap 3.9 eV (powder, diffuse reflectance).", "Measured on ZnBaOS (orthorhombic): band gap 3.9 eV."], "structure": {"cell": {"a": 4.025, "c": 6.111}, "sites": [["Ba", "1a", 0, 0, 0], ["Zn", "1b", "1/3", "2/3", 0.4648], ["O", "1b", "1/3", "2/3", 0.1555], ["S", "1c", "2/3", "1/3", 0.5975]], "relaxed_in": "r²SCAN", "starting_structure": "a calculated one from the Alexandria database"}, "ground_state": {"method": "r²SCAN", "program": "dft", "energy_above_hull_meV_per_atom": 92, "band_gap_eV": 2.74, "magnetic_order": "none"}, "notes_on_the_results": {"notes": ["The gap with spin–orbit coupling is HSE06's, less the 0.07 eV that the coupling takes from the gap in r²SCAN on this structure.", "The remaining notes are on the crystal's structure and ground state.", "The crystal lies 92 meV per atom above another structure of this formula, a measured one (COD 4310117) in space group Cmcm."]}, "run_times": {"this_property": ["HSE06 single point with band energies (4 atoms, 144 k-points, bands at 1 k-point): 10 s on 16 vCPUs (AMD EPYC).", "r²SCAN+SOC single point with band energies (4 atoms, 144 k-points, with a search for the band edges over many further k-points): 9 s on 16 vCPUs (AMD EPYC).", "Together these used 5.1 vCPU-minutes.", "Of these, the runs added for a study of the band edges with spin–orbit coupling (methods run: r²SCAN+SOC) used 2.4 vCPU-minutes.", "A calculation may also rest on runs that weren't added for it."]}}